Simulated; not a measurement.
{"formula": "C10H8CdN6Se2", "space_group": "P2_1/c", "property": "band gap under pressure", "method": {"name": "r²SCAN+rVV10, from cells of slightly less and more volume with the shape and atoms relaxed, at 0 K", "program": "dft", "known_error": "In our tests of r²SCAN on nine mostly stiff crystals without moments, the gap's dE/d ln V was on average 1.0 eV from the measured one and its dE/dP 7 meV per GPa, though a soft crystal's error per GPa can be many times that."}, "notes": ["Its molecules, chains or layers are only weakly bound to one another, so the modulus, and any slope per GPa, is rough.", "The remaining notes are on the crystal's structure and ground state.", "The gap in r²SCAN+rVV10 is typically 20 to 30% too narrow, by our tests."], "caution": "Some of these results are doubtful; see the notes after them.", "structure": {"cell": {"a": 8.276, "b": 5.965, "c": 13.565, "beta": 92.72}, "sites": [["Cd", "2a", 0, 0, 0], ["C", "4e", 0.0964, 0.0122, 0.6134], ["C", "4e", 0.3016, 0.718, 0.9142], ["C", "4e", 0.3472, 0.0948, 0.9098], ["C", "4e", 0.4678, 0.1642, 0.1524], ["C", "4e", 0.4915, 0.0574, 0.8655], ["N", "4e", 0.1118, 0.1818, 0.5714], ["N", "4e", 0.2514, 0.5751, 0.4341], ["N", "4e", 0.4383, 0.6644, 0.8726], ["H", "4e", 0.2218, 0.583, 0.9344], ["H", "4e", 0.3063, 0.2619, 0.9271], ["H", "4e", 0.3563, 0.2056, 0.1872], ["H", "4e", 0.4306, 0.6947, 0.6536], ["Se", "4e", 0.0714, 0.7544, 0.6779]], "relaxed_in": "r²SCAN+rVV10", "starting_structure": "a measured one from the Crystallography Open Database"}, "values": {"gap_slope_with_pressure_meV_per_GPa": 20.0, "gap_slope_with_log_volume_eV": -0.27, "least_direct_gap_slope_with_log_volume_eV": null, "hydrostatic_bulk_modulus_GPa": 13.3}, "ground_state": {"method": "r²SCAN+rVV10", "program": "dft", "energy_above_hull_meV_per_atom": 276, "band_gap_eV": 2.77, "magnetic_order": "none"}, "notes_on_the_results": {"notes": ["With 2% less and more volume (steps of 0.02 in ln V), and the shape and atoms relaxed, the pressure changes by +0.29 and −0.24 GPa, which is a bulk modulus of 13.3 GPa. Each 1% of volume changes a by 0.43%, b by 0.20% and c by 0.35%, and the angles too.", "The r²SCAN+rVV10 gap changes by +5 meV when squeezed and by −6 meV when stretched, so dE/d ln V is −0.27 eV and dE/dP is 20.0 meV per GPa.", "The least direct gap changes by −20 meV when squeezed and by −7 meV when stretched. Those make no single slope. The squeezed side alone gives a dE/d ln V of 0.98 eV and the stretched side −0.36, and neither counts as a result.", "A slope of under 1 eV in the volume is within the method's error, so even its sign is unsure.", "The remaining notes are on the crystal's structure and ground state.", "Its volume ends 6% smaller than in the measured structure from which it began. The calculation leaves out thermal and zero-point expansion."]}, "run_times": {"this_property": ["r²SCAN+rVV10 relaxation in a fixed cell, 9 runs (54 atoms, 60 k-points): from 14 s (1 step) to 1.9 min (10 steps) on 16 vCPUs, summing to 8.1 min.", "r²SCAN+rVV10 single point with band energies, 3 runs (54 atoms, 18 k-points, bands at 26 k-points): 7 to 8 s each on 16 vCPUs (AMD EPYC), summing to 23 s.", "Together these used 2.3 vCPU-hours."]}}